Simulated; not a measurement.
{"formula": "CsCaCuH4", "space_group": "P2_1/m", "property": "band gap under pressure", "method": {"name": "r²SCAN, from cells of slightly less and more volume with the shape and atoms relaxed, at 0 K", "program": "dft", "known_error": "In our tests of r²SCAN on nine mostly stiff crystals without moments, the gap's dE/d ln V was on average 1.0 eV from the measured one and its dE/dP 7 meV per GPa, though a soft crystal's error per GPa can be many times that."}, "notes": ["The remaining notes are on the crystal's structure and ground state.", "The gap in r²SCAN is typically 20 to 30% too narrow, by our tests."], "caution": "Some of these results are doubtful; see the notes after them.", "values": {"gap_slope_with_pressure_meV_per_GPa": 24.1, "gap_slope_with_log_volume_eV": -0.57, "least_direct_gap_slope_with_log_volume_eV": -0.6, "hydrostatic_bulk_modulus_GPa": 23.8}, "structure": {"cell": {"a": 5.255, "b": 5.468, "c": 8.066, "beta": 98.73}, "sites": [["Cs", "2e", 0.2436, 0.25, 0.4047], ["Ca", "2e", 0.7178, 0.25, 0.9823], ["Cu", "2e", 0.1932, 0.25, 0.8323], ["H", "2e", 0.1871, 0.25, 0.0323], ["H", "2e", 0.9049, 0.25, 0.7314], ["H", "4f", 0.3673, 0.0154, 0.7985]], "relaxed_in": "r²SCAN", "starting_structure": "a guess, made by putting other elements into another crystal's structure, and relaxing or resizing it with learned potentials"}, "ground_state": {"method": "r²SCAN", "program": "dft", "energy_above_hull_meV_per_atom": 0, "band_gap_eV": 2.55, "magnetic_order": "none"}, "notes_on_the_results": {"notes": ["With 2% less and more volume (steps of 0.02 in ln V), and the shape and atoms relaxed, the pressure changes by +0.50 and −0.45 GPa, which is a bulk modulus of 23.8 GPa. Each 1% of volume changes a by 0.35%, b by 0.26% and c by 0.32%, and the angles too.", "The r²SCAN gap changes by +12 meV when squeezed and by −11 meV when stretched, so dE/d ln V is −0.57 eV and dE/dP is 24.1 meV per GPa.", "The least direct gap changes by +13 meV when squeezed and by −11 meV when stretched, so its dE/d ln V is −0.60 eV and its dE/dP is 25.2 meV per GPa.", "A slope of under 1 eV in the volume is within the method's error, so even its sign is unsure."]}, "run_times": {"this_property": ["r²SCAN relaxation in a fixed cell, 7 runs (14 atoms, 168 k-points): from 8 s (5 steps) to 39 s (3 steps) on 16 vCPUs, summing to 2.1 min.", "r²SCAN single point with band energies, 3 runs (14 atoms, 48 k-points, bands at 70 k-points): 5 to 8 s each on 16 vCPUs (Intel Xeon), summing to 18 s.", "Together these used 39 vCPU-minutes."]}}